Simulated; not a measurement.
{"material": "Bi(0001) on TaN(10−11) (ε-TaN structure)", "family": "metal films on conducting carbides and nitrides", "design": {"metal": "Bi(0001)", "substrate": "epsilon-TaN(10-11)"}, "interface": "Bi(0001) on TaN(10−11) (ε-TaN structure)", "metal_structure": "α-arsenic", "model": "A clean film on a clean face, at 0 K. It is strained to a common cell with at least six of its atoms to a layer, and never to a smaller one or a multiple of that, even where the two lattices match, so it usually meets the face at many different sites. The work of adhesion is the work to part them, or twice the metal's surface energy if that is less. The contact angle follows from it by the Young–Dupré equation.", "method": "r²SCAN+rVV10 with PAW at 450 eV, in the DFT code. The learned potential PET-MAD searched for the face's reconstruction and the film's placing, and DFT relaxed the lowest that it found, with the ceramic's lower half held and the film's outer layers rigid. There is no dipole correction. Each material's crystal and surface energy, and an insulator's band edges, were calculated once beforehand, and aren't among this design's timed runs.", "check_against_measurements": {"summary": "The work of adhesion was compared with published wetting, mostly read at second hand (Samsonov 1980, Xiao 1996, Nicholas 1998, Frage 2002, and others). Nearly all is of liquid drops, whose works were divided by 0.78, the median ratio of the liquids' measured tensions to the calculated surface energies. Only six pairs on these crystals were scored, too few for a verdict. Changes between Ag, Cu, Co and Ni on TiN were 0.89 J/m² off, against 1.68 for predicting none. The one change of substrate was 2.7 J/m² off, against a single doubtful angle for Co on ZrN, so the least change is supported only for a change of metal. On TiN and TiC, Ag, Cu, Co and Sn came out 0.5 to 1.2 J/m² too high. Pairs that reacted in the laboratory or were disputed were left out, though some are allowed here, such as Co on TiC. The angle was not scored, and the height is unchecked. Those six are all on the rock salt structure. Two that were found later, Cu on Mo₂C and Ag on Ti₂SnC, were missed by 0.1 and 0.2 J/m². The second was calculated to wet fully, so its value is just twice silver's surface energy. The other structures are unchecked, as are films of Sb, Bi and compounds.", "properties": {"work of adhesion": {"bar": "missed, with an error in a change of 1.30 J/m² where at most 0.45 was allowed, on 4 independent changes where 8 were needed", "least_change_taken_as_resolved": "1.5 J/m²"}}}, "warnings": ["There is no spin–orbit coupling, which weakens the bonds of metallic bismuth, and lowers the conduction edge of a compound of lead or bismuth."], "caution": "Some of these results are doubtful; see the notes after them.", "work_of_adhesion_J_per_m2": 0.62, "work_to_part_J_per_m2": 1.11, "work_to_part_before_sides_relax_J_per_m2": 1.67, "work_to_part_by_PET_MAD_J_per_m2": 0.58, "given_back_as_sides_relax_J_per_m2": {"film": 0.44, "ceramic": 0.12}, "contact_angle_degrees": 0, "metal_surface_energy_J_per_m2": 0.31, "ceramic_surface_energy_mean_of_both_faces_J_per_m2": 2.94, "first_layer_above_highest_ceramic_atom_angstrom": 1.95, "first_layer_to_nearest_ceramic_atom": {"Bi–N": {"least_angstrom": 2.77, "mean_angstrom": 3.12, "film_atoms": 6, "film_atoms_near_the_least": 3, "near_means_within_angstrom": 0.35}, "Bi–Ta": {"least_angstrom": 2.9, "mean_angstrom": 3.07, "film_atoms": 6, "film_atoms_near_the_least": 6, "near_means_within_angstrom": 0.35}}, "in_the_top_angstrom_of_a_cell_of_the_bare_face": "2 N and 2 Ta", "area_angstrom2": 111.1, "film_principal_strains": [0.056, -0.0096], "angle_as_laid_between_film_shortest_in_plane_bond_and_face_shortest_repeat_degrees": 22.4, "k_mesh": [3, 2, 1], "crystals": ["TaN is indexed in P-62m, with a = 5.189 Å, c = 2.904 Å, as DFT relaxed it. It started from the Crystallography Open Database's entry 2106407, which PET-MAD relaxed first.", "Bi is indexed in R-3m, with a = 4.521 Å, c = 12.034 Å, as DFT relaxed it. It started from the Crystallography Open Database's entry 9009658, which PET-MAD relaxed first."], "structure_relaxed_by_PET_MAD": {"cell_angstrom": [[-8.21, 4.669, 0.0], [-7.365, -9.338, 0.0], [0.0, 0.0, 31.728]], "elements": ["N", "N", "N", "N", "Ta", "Ta", "Ta", "Ta", "Ta", "Ta", "Ta", "Ta", "N", "N", "N", "N", "Ta", "Ta", "Ta", "Ta", "N", "N", "N", "N", "N", "N", "N", "N", "Ta", "Ta", "Ta", "Ta", "Ta", "Ta", "Ta", "Ta", "N", "N", "N", "N", "Ta", "Ta", "Ta", "Ta", "N", "N", "N", "N", "N", "N", "N", "N", "Ta", "Ta", "Ta", "Ta", "Ta", "Ta", "Ta", "Ta", "N", "N", "N", "N", "Ta", "Ta", "Ta", "Ta", "N", "N", "N", "N", "N", "N", "N", "N", "Ta", "Ta", "Ta", "Ta", "Ta", "Ta", "Ta", "Ta", "N", "N", "N", "N", "Ta", "Ta", "Ta", "Ta", "N", "N", "N", "N", "Bi", "Bi", "Bi", "Bi", "Bi", "Bi", "Bi", "Bi", "Bi", "Bi", "Bi", "Bi", "Bi", "Bi", "Bi", "Bi", "Bi", "Bi", "Bi", "Bi", "Bi", "Bi", "Bi", "Bi", "Bi", "Bi", "Bi", "Bi", "Bi", "Bi", "Bi", "Bi", "Bi", "Bi", "Bi", "Bi"], "positions_angstrom": [[-9.774, -2.95, 5.5], [-7.51, -7.619, 5.5], [-6.091, 1.719, 5.5], [-3.827, -2.95, 5.5], [-5.712, -2.812, 6.058], [-11.659, -2.812, 6.058], [-9.395, -7.481, 6.058], [-7.976, 1.857, 6.058], [-8.869, -1.421, 6.386], [-6.605, -6.09, 6.386], [-12.552, -6.09, 6.386], [-2.923, -1.421, 6.386], [-7.35, -4.224, 6.328], [-13.296, -4.224, 6.328], [-3.667, 0.445, 6.328], [-9.614, 0.445, 6.328], [-9.414, -4.6, 6.712], [-15.36, -4.6, 6.712], [-5.731, 0.069, 6.712], [-11.678, 0.069, 6.712], [-7.045, -1.648, 7.314], [-12.992, -1.648, 7.314], [-10.728, -6.317, 7.314], [-9.309, 3.021, 7.314], [-5.132, -3.621, 7.854], [-11.078, -3.621, 7.854], [-8.814, -8.29, 7.854], [-7.396, 1.048, 7.854], [-7.23, -3.505, 8.384], [-13.176, -3.505, 8.384], [-3.547, 1.164, 8.384], [-9.494, 1.164, 8.384], [-10.199, -2.048, 8.793], [-7.935, -6.717, 8.793], [-6.516, 2.621, 8.793], [-4.252, -2.048, 8.793], [-11.096, -0.227, 8.791], [-8.832, -4.896, 8.791], [-14.778, -4.896, 8.791], [-5.149, -0.227, 8.791], [-7.224, -0.623, 9.193], [-4.96, -5.292, 9.193], [-10.907, -5.292, 9.193], [-1.278, -0.623, 9.193], [-8.424, -2.334, 9.752], [-6.16, -7.003, 9.752], [-4.741, 2.336, 9.752], [-2.477, -2.334, 9.752], [-6.558, -4.296, 10.291], [-12.501, -4.308, 10.29], [-2.869, 0.372, 10.294], [-8.817, 0.366, 10.287], [-8.646, -4.195, 10.867], [-14.588, -4.192, 10.85], [-4.956, 0.476, 10.856], [-10.901, 0.483, 10.848], [-5.685, -2.751, 11.272], [-11.646, -2.75, 11.264], [-9.364, -7.417, 11.274], [-7.951, 1.918, 11.253], [-6.555, -0.929, 11.245], [-12.5, -0.91, 11.244], [-10.233, -5.599, 11.266], [-8.815, 3.748, 11.249], [-8.652, -1.316, 11.646], [-6.385, -5.96, 11.65], [-12.322, -5.984, 11.664], [-2.692, -1.299, 11.657], [-9.87, -3.011, 12.196], [-7.57, -7.659, 12.194], [-6.169, 1.645, 12.178], [-3.891, -2.986, 12.194], [-10.228, -0.281, 12.756], [-7.97, -4.937, 12.81], [-13.917, -4.968, 12.757], [-4.281, -0.261, 12.784], [-6.477, -0.252, 13.29], [-4.177, -4.876, 13.286], [-10.148, -4.886, 13.333], [-0.502, -0.228, 13.3], [-6.997, -3.358, 13.713], [-12.992, -3.365, 13.66], [-3.312, 1.303, 13.73], [-9.288, 1.294, 13.71], [-8.019, -1.64, 13.685], [-5.701, -6.269, 13.663], [-11.696, -6.316, 13.733], [-2.034, -1.62, 13.702], [-10.108, -1.992, 14.045], [-7.776, -6.668, 14.075], [-6.439, 2.648, 14.02], [-4.14, -1.97, 14.053], [-5.204, -3.586, 14.518], [-11.263, -3.546, 14.54], [-8.872, -8.269, 14.528], [-7.524, 1.01, 14.502], [-10.785, 0.091, 16.209], [-14.691, -2.262, 16.838], [-18.79, -4.867, 16.607], [-14.861, 2.412, 16.736], [-18.189, -0.362, 16.454], [-14.152, -6.698, 16.946], [-16.927, -6.988, 18.165], [-13.37, 0.145, 18.203], [-17.306, -2.607, 18.336], [-21.231, -4.551, 18.405], [-17.644, 2.301, 17.897], [-12.726, -4.36, 18.117], [-8.281, 0.186, 20.604], [-12.105, -2.148, 20.604], [-15.928, -4.483, 20.604], [-12.387, 2.521, 20.604], [-16.21, 0.186, 20.604], [-20.033, -2.148, 20.604], [-10.924, 0.186, 22.217], [-14.748, -2.148, 22.217], [-18.571, -4.483, 22.217], [-15.03, 2.521, 22.217], [-18.853, 0.186, 22.217], [-14.466, -6.817, 22.217], [-17.109, -6.817, 24.615], [-13.567, 0.186, 24.615], [-17.39, -2.148, 24.615], [-21.214, -4.483, 24.615], [-17.672, 2.521, 24.615], [-13.285, -4.483, 24.615], [-8.281, 0.186, 26.228], [-12.105, -2.148, 26.228], [-15.928, -4.483, 26.228], [-12.387, 2.521, 26.228], [-16.21, 0.186, 26.228], [-20.033, -2.148, 26.228]]}, "structure_relaxed_by_DFT": {"cell_angstrom": [[-8.21, 4.669, 0.0], [-7.365, -9.338, 0.0], [0.0, 0.0, 31.728]], "elements": ["N", "N", "N", "N", "Ta", "Ta", "Ta", "Ta", "Ta", "Ta", "Ta", "Ta", "N", "N", "N", "N", "Ta", "Ta", "Ta", "Ta", "N", "N", "N", "N", "N", "N", "N", "N", "Ta", "Ta", "Ta", "Ta", "Ta", "Ta", "Ta", "Ta", "N", "N", "N", "N", "Ta", "Ta", "Ta", "Ta", "N", "N", "N", "N", "N", "N", "N", "N", "Ta", "Ta", "Ta", "Ta", "Ta", "Ta", "Ta", "Ta", "N", "N", "N", "N", "Ta", "Ta", "Ta", "Ta", "N", "N", "N", "N", "N", "N", "N", "N", "Ta", "Ta", "Ta", "Ta", "Ta", "Ta", "Ta", "Ta", "N", "N", "N", "N", "Ta", "Ta", "Ta", "Ta", "N", "N", "N", "N", "Bi", "Bi", "Bi", "Bi", "Bi", "Bi", "Bi", "Bi", "Bi", "Bi", "Bi", "Bi", "Bi", "Bi", "Bi", "Bi", "Bi", "Bi", "Bi", "Bi", "Bi", "Bi", "Bi", "Bi", "Bi", "Bi", "Bi", "Bi", "Bi", "Bi", "Bi", "Bi", "Bi", "Bi", "Bi", "Bi"], "positions_angstrom": [[-9.774, -2.95, 5.5], [-7.51, -7.619, 5.5], [-6.091, 1.719, 5.5], [-3.827, -2.95, 5.5], [-5.712, -2.812, 6.058], [-11.659, -2.812, 6.058], [-9.395, -7.481, 6.058], [-7.976, 1.857, 6.058], [-8.869, -1.421, 6.386], [-6.605, -6.09, 6.386], [-12.552, -6.09, 6.386], [-2.923, -1.421, 6.386], [-7.35, -4.224, 6.328], [-13.296, -4.224, 6.328], [-3.667, 0.445, 6.328], [-9.614, 0.445, 6.328], [-9.414, -4.6, 6.712], [-15.36, -4.6, 6.712], [-5.731, 0.069, 6.712], [-11.678, 0.069, 6.712], [-7.045, -1.648, 7.314], [-12.992, -1.648, 7.314], [-10.728, -6.317, 7.314], [-9.309, 3.021, 7.314], [-5.132, -3.621, 7.854], [-11.078, -3.621, 7.854], [-8.814, -8.29, 7.854], [-7.396, 1.048, 7.854], [-7.23, -3.505, 8.384], [-13.176, -3.505, 8.384], [-3.547, 1.164, 8.384], [-9.494, 1.164, 8.384], [-10.199, -2.048, 8.793], [-7.935, -6.717, 8.793], [-6.516, 2.621, 8.793], [-4.252, -2.048, 8.793], [-11.096, -0.227, 8.791], [-8.832, -4.896, 8.791], [-14.778, -4.896, 8.791], [-5.149, -0.227, 8.791], [-7.224, -0.623, 9.193], [-4.96, -5.292, 9.193], [-10.907, -5.292, 9.193], [-1.278, -0.623, 9.193], [-8.424, -2.334, 9.752], [-6.16, -7.003, 9.752], [-4.741, 2.336, 9.752], [-2.477, -2.334, 9.752], [-6.557, -4.299, 10.276], [-12.498, -4.312, 10.274], [-2.871, 0.364, 10.284], [-8.82, 0.361, 10.276], [-8.65, -4.193, 10.846], [-14.58, -4.202, 10.833], [-4.956, 0.467, 10.849], [-10.906, 0.478, 10.844], [-5.671, -2.743, 11.239], [-11.626, -2.743, 11.231], [-9.353, -7.414, 11.241], [-7.93, 1.922, 11.224], [-6.566, -0.923, 11.234], [-12.508, -0.908, 11.225], [-10.244, -5.587, 11.24], [-8.822, 3.751, 11.229], [-8.666, -1.313, 11.651], [-6.39, -5.975, 11.619], [-12.327, -5.986, 11.645], [-2.696, -1.306, 11.654], [-9.862, -3.022, 12.197], [-7.558, -7.693, 12.159], [-6.158, 1.627, 12.163], [-3.893, -3.008, 12.189], [-10.232, -0.285, 12.757], [-7.975, -4.97, 12.734], [-13.897, -4.979, 12.722], [-4.282, -0.287, 12.771], [-6.466, -0.236, 13.296], [-4.193, -4.873, 13.278], [-10.159, -4.873, 13.303], [-0.465, -0.229, 13.29], [-7.055, -3.388, 13.672], [-12.987, -3.368, 13.633], [-3.303, 1.283, 13.683], [-9.266, 1.301, 13.653], [-8.02, -1.625, 13.643], [-5.71, -6.264, 13.583], [-11.66, -6.322, 13.666], [-2.018, -1.617, 13.642], [-10.111, -1.983, 14.115], [-7.749, -6.696, 14.036], [-6.425, 2.628, 14.035], [-4.147, -2.0, 14.081], [-5.268, -3.638, 14.467], [-11.256, -3.581, 14.493], [-8.838, -8.297, 14.509], [-7.497, 1.04, 14.516], [-10.916, 0.565, 16.12], [-14.288, -2.271, 16.75], [-18.603, -4.78, 16.488], [-14.467, 2.997, 16.504], [-16.832, -0.076, 16.026], [-13.728, -6.197, 16.884], [-16.53, -6.643, 18.024], [-13.445, 0.425, 18.092], [-17.031, -2.508, 18.067], [-20.919, -4.1, 18.319], [-17.702, 2.645, 17.107], [-12.082, -3.932, 18.163], [-7.863, 0.665, 20.439], [-11.686, -1.67, 20.439], [-15.51, -4.004, 20.439], [-11.968, 3.0, 20.439], [-15.792, 0.665, 20.439], [-19.615, -1.67, 20.439], [-10.506, 0.665, 22.052], [-14.329, -1.67, 22.052], [-18.153, -4.004, 22.052], [-14.611, 3.0, 22.052], [-18.434, 0.665, 22.052], [-14.047, -6.338, 22.052], [-16.69, -6.338, 24.45], [-13.149, 0.665, 24.45], [-16.972, -1.67, 24.45], [-20.796, -4.004, 24.45], [-17.254, 3.0, 24.45], [-12.867, -4.004, 24.45], [-7.863, 0.665, 26.063], [-11.686, -1.67, 26.063], [-15.51, -4.004, 26.063], [-11.968, 3.0, 26.063], [-15.792, 0.665, 26.063], [-19.615, -1.67, 26.063]]}, "work_of_adhesion_is_capped": "The calculated work to part is larger than the metal's own work of cohesion, so the work of adhesion is the latter. The work to part is the interface's, and a margin of under about 0.1 J/m² doesn't settle which would break first.", "notes_on_the_results": {"warnings": ["The first layer's atoms have moved sideways against one another by 0.8 Å in rms, so that layer has turned or rearranged under the rest of the film, and the results are for that structure. In PET-MAD this placing takes 0.58 J/m² to part, against a median of 0.62 for all 16."]}, "run_times": ["search of a film's placings with PET-MAD (132 atoms): 161 s on 16 vCPUs (AMD EPYC).", "r²SCAN+rVV10 relaxation of a slab, 5 runs (36 to 132 atoms): 29 to 1,604 s each on 16 vCPUs (AMD EPYC, Intel Xeon)."]}